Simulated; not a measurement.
{"series": "A film of a tetragonal (P4mm) perovskite-type crystal (001), 17 cation planes thick, ending in AO, at the polar bulk's lattice, between Co-ended CoAl(001) electrodes", "what_changes": "the film", "about": "These values are gathered from the members' own records, and the series may have further members that aren't given here. A pair of members is compared in the methods that have both. The methods disagree on it if two put it in opposite orders, each by more than any stated margin, and it's otherwise too close to tell if one is within that margin. Signs are counted likewise. A percentage is null where the mean size is within the margin. Agreement between methods doesn't show that they're right.", "quantities": [{"quantity": "the electron barrier at the top electrode, with the polarisation pointing towards it, with HSE06's band edges, in eV", "methods_and_checks": ["Each is a shorted, periodic stack at 0 K, relaxed in r²SCAN+rVV10 in VASP from one domain, with interfaces that the learned potential PET-MAD proposed. The other methods are single points on that structure. The electrodes are strained onto the film, by amounts and in cells that can differ between members. An alloy is one ordered arrangement. A stack with an electrode of pure Fe, Co or Ni has collinear spin, and any other has no spin, even if it's magnetic. A barrier is the distance from the Fermi level to the film's band edge, extrapolated to its outermost cations along the straight line of the electrostatic potential at its middle's atoms, whose slope is the field. In a polar (001) fluorite that line is fitted with a tail from each face, which falls to 31% a plane, so its field is the one that the middle would have without the faces' distortions. The values with HSE06's edges are r²SCAN+rVV10's, moved by HSE06's shift of the edge in the film's bulk, so for one bulk their changes are r²SCAN+rVV10's own. These ideal interfaces miss our marks against measured ones, which are rough, oxidised and full of defects. Our 52 barriers with HSE06's edges are a mean of 0.6 eV (28%) off, counting three that we couldn't calculate as wholly wrong, and their changes between electrodes 0.47 eV (94%), with 71% of signs right. In GaN the Fermi level always came out too near the valence band, by up to 1.2 eV. In our own tests, HSE06 in the whole stack differed from its edges alone by a mean of 0.15 eV, and by up to 0.7 (25%). An electrode twice as thick moved two stacks' barriers by up to 0.07 eV (3%), and Quantum ESPRESSO matched VASP's PBEsol barriers to a mean of 0.01 eV (under 1%). Faces of nearly the same energy can have very different barriers, and the search can miss a lower one. Between HfO₂, Hf₀.₅Zr₀.₅O₂ and ZrO₂ on one electrode, beyond the usual shift between those films, 30% of the barriers differed by over 0.25 eV (14% of their mean), and the worst by 2.5 eV, which can reverse the change on switching. So such a difference may come from the face that was found, and not from the film or electrode."]}, {"quantity": "the electron barrier at the top electrode, with the polarisation pointing towards it, in eV", "methods_and_checks": ["Each is a shorted, periodic stack at 0 K, relaxed in r²SCAN+rVV10 in VASP from one domain, with interfaces that the learned potential PET-MAD proposed. The other methods are single points on that structure. The electrodes are strained onto the film, by amounts and in cells that can differ between members. An alloy is one ordered arrangement. A stack with an electrode of pure Fe, Co or Ni has collinear spin, and any other has no spin, even if it's magnetic. A barrier is the distance from the Fermi level to the film's band edge, extrapolated to its outermost cations along the straight line of the electrostatic potential at its middle's atoms, whose slope is the field. In a polar (001) fluorite that line is fitted with a tail from each face, which falls to 31% a plane, so its field is the one that the middle would have without the faces' distortions. These ideal interfaces miss our marks against measured ones, which are rough, oxidised and full of defects. Our 52 barriers with HSE06's edges are a mean of 0.6 eV (28%) off, counting three that we couldn't calculate as wholly wrong, and their changes between electrodes 0.47 eV (94%), with 71% of signs right. In GaN the Fermi level always came out too near the valence band, by up to 1.2 eV. In our own tests, HSE06 in the whole stack differed from its edges alone by a mean of 0.15 eV, and by up to 0.7 (25%). An electrode twice as thick moved two stacks' barriers by up to 0.07 eV (3%), and Quantum ESPRESSO matched VASP's PBEsol barriers to a mean of 0.01 eV (under 1%). Faces of nearly the same energy can have very different barriers, and the search can miss a lower one. Between HfO₂, Hf₀.₅Zr₀.₅O₂ and ZrO₂ on one electrode, beyond the usual shift between those films, 30% of the barriers differed by over 0.25 eV (14% of their mean), and the worst by 2.5 eV, which can reverse the change on switching. So such a difference may come from the face that was found, and not from the film or electrode."], "members": [{"member": "BaTiO₃", "note": "Its cell has 16 Å², with an electrode strained by up to 0%. It has doubts on the k-mesh and spin. ", "r²SCAN+rVV10": -0.22, "PBEsol": -0.2, "LDA": -0.21, "RPBE": -0.2}, {"member": "KNbO₃", "note": "Its cell has 16 Å², with an electrode strained by up to 0%. It has doubts on the k-mesh and spin. ", "r²SCAN+rVV10": -0.08, "PBEsol": -0.17, "LDA": -0.17, "RPBE": -0.14}, {"member": "PbTiO₃", "note": "Its cell has 15 Å², with an electrode strained by up to 3%. It has doubts on the k-mesh and spin. ", "r²SCAN+rVV10": -0.17, "PBEsol": -0.18, "LDA": -0.19, "RPBE": -0.18}, {"member": "PbZr₀.₅Ti₀.₅O₃", "note": "Its cell has 32 Å², with an electrode strained by up to 0%. Symmetry holds its faces, which may be at a saddle point. It has doubts on spin and a band edge that may pin a lower method.", "r²SCAN+rVV10": 0.5, "PBEsol": 0.32, "LDA": 0.26, "RPBE": 0.33}], "agreement": {"margin": 0.05, "all methods": {"on_each_member's_sign": {"agree": 4, "disagree": 0}, "on_each_pair's_order": {"agree": 3, "disagree": 0, "too_close_to_tell": 3}}, "PBEsol against r²SCAN+rVV10": {"on_each_member's_sign": {"agree": 4, "disagree": 0}, "on_each_pair's_order": {"agree": 3, "disagree": 0, "too_close_to_tell": 3}, "mean_difference": -0.065, "mean_absolute_difference_as_percent_of_the_mean_size": 30.9, "mean_absolute_difference_in_changes_between_members_as_percent_of_their_mean_size": 30.2}, "LDA against r²SCAN+rVV10": {"on_each_member's_sign": {"agree": 4, "disagree": 0}, "on_each_pair's_order": {"agree": 3, "disagree": 0, "too_close_to_tell": 3}, "mean_difference": -0.085, "mean_absolute_difference_as_percent_of_the_mean_size": 37.1, "mean_absolute_difference_in_changes_between_members_as_percent_of_their_mean_size": 36.4}, "RPBE against r²SCAN+rVV10": {"on_each_member's_sign": {"agree": 4, "disagree": 0}, "on_each_pair's_order": {"agree": 4, "disagree": 0, "too_close_to_tell": 2}, "mean_difference": -0.055, "mean_absolute_difference_as_percent_of_the_mean_size": 26.8, "mean_absolute_difference_in_changes_between_members_as_percent_of_their_mean_size": 27.6}}}, {"quantity": "the electron barrier at the top electrode, with the polarisation pointing away from it, with HSE06's band edges, in eV", "methods_and_checks": ["Each is a shorted, periodic stack at 0 K, relaxed in r²SCAN+rVV10 in VASP from one domain, with interfaces that the learned potential PET-MAD proposed. The other methods are single points on that structure. The electrodes are strained onto the film, by amounts and in cells that can differ between members. An alloy is one ordered arrangement. A stack with an electrode of pure Fe, Co or Ni has collinear spin, and any other has no spin, even if it's magnetic. A barrier is the distance from the Fermi level to the film's band edge, extrapolated to its outermost cations along the straight line of the electrostatic potential at its middle's atoms, whose slope is the field. In a polar (001) fluorite that line is fitted with a tail from each face, which falls to 31% a plane, so its field is the one that the middle would have without the faces' distortions. The values with HSE06's edges are r²SCAN+rVV10's, moved by HSE06's shift of the edge in the film's bulk, so for one bulk their changes are r²SCAN+rVV10's own. These ideal interfaces miss our marks against measured ones, which are rough, oxidised and full of defects. Our 52 barriers with HSE06's edges are a mean of 0.6 eV (28%) off, counting three that we couldn't calculate as wholly wrong, and their changes between electrodes 0.47 eV (94%), with 71% of signs right. In GaN the Fermi level always came out too near the valence band, by up to 1.2 eV. In our own tests, HSE06 in the whole stack differed from its edges alone by a mean of 0.15 eV, and by up to 0.7 (25%). An electrode twice as thick moved two stacks' barriers by up to 0.07 eV (3%), and Quantum ESPRESSO matched VASP's PBEsol barriers to a mean of 0.01 eV (under 1%). Faces of nearly the same energy can have very different barriers, and the search can miss a lower one. Between HfO₂, Hf₀.₅Zr₀.₅O₂ and ZrO₂ on one electrode, beyond the usual shift between those films, 30% of the barriers differed by over 0.25 eV (14% of their mean), and the worst by 2.5 eV, which can reverse the change on switching. So such a difference may come from the face that was found, and not from the film or electrode."], "members": [{"member": "BaTiO₃", "note": "Its cell has 16 Å², with an electrode strained by up to 0%. It has doubts on the k-mesh and spin. ", "HSE06's edges on r²SCAN+rVV10's line-up": 0.94}, {"member": "KNbO₃", "note": "Its cell has 16 Å², with an electrode strained by up to 0%. It has doubts on the k-mesh and spin. ", "HSE06's edges on r²SCAN+rVV10's line-up": 0.91}, {"member": "PbTiO₃", "note": "Its cell has 15 Å², with an electrode strained by up to 3%. It has doubts on the k-mesh and spin. ", "HSE06's edges on r²SCAN+rVV10's line-up": 1.15}, {"member": "PbZr₀.₅Ti₀.₅O₃", "note": "Its cell has 32 Å², with an electrode strained by up to 0%. Symmetry holds its faces, which may be at a saddle point. It has doubts on spin and a band edge that may pin a lower method.", "HSE06's edges on r²SCAN+rVV10's line-up": 1.52}]}, {"quantity": "the electron barrier at the top electrode, with the polarisation pointing away from it, in eV", "methods_and_checks": ["Each is a shorted, periodic stack at 0 K, relaxed in r²SCAN+rVV10 in VASP from one domain, with interfaces that the learned potential PET-MAD proposed. The other methods are single points on that structure. The electrodes are strained onto the film, by amounts and in cells that can differ between members. An alloy is one ordered arrangement. A stack with an electrode of pure Fe, Co or Ni has collinear spin, and any other has no spin, even if it's magnetic. A barrier is the distance from the Fermi level to the film's band edge, extrapolated to its outermost cations along the straight line of the electrostatic potential at its middle's atoms, whose slope is the field. In a polar (001) fluorite that line is fitted with a tail from each face, which falls to 31% a plane, so its field is the one that the middle would have without the faces' distortions. These ideal interfaces miss our marks against measured ones, which are rough, oxidised and full of defects. Our 52 barriers with HSE06's edges are a mean of 0.6 eV (28%) off, counting three that we couldn't calculate as wholly wrong, and their changes between electrodes 0.47 eV (94%), with 71% of signs right. In GaN the Fermi level always came out too near the valence band, by up to 1.2 eV. In our own tests, HSE06 in the whole stack differed from its edges alone by a mean of 0.15 eV, and by up to 0.7 (25%). An electrode twice as thick moved two stacks' barriers by up to 0.07 eV (3%), and Quantum ESPRESSO matched VASP's PBEsol barriers to a mean of 0.01 eV (under 1%). Faces of nearly the same energy can have very different barriers, and the search can miss a lower one. Between HfO₂, Hf₀.₅Zr₀.₅O₂ and ZrO₂ on one electrode, beyond the usual shift between those films, 30% of the barriers differed by over 0.25 eV (14% of their mean), and the worst by 2.5 eV, which can reverse the change on switching. So such a difference may come from the face that was found, and not from the film or electrode."], "members": [{"member": "BaTiO₃", "note": "Its cell has 16 Å², with an electrode strained by up to 0%. It has doubts on the k-mesh and spin. ", "r²SCAN+rVV10": 0.55, "PBEsol": 0.41, "LDA": 0.37, "RPBE": 0.46}, {"member": "KNbO₃", "note": "Its cell has 16 Å², with an electrode strained by up to 0%. It has doubts on the k-mesh and spin. ", "PBEsol": 0.48, "LDA": 0.47, "RPBE": 0.54}, {"member": "PbTiO₃", "note": "Its cell has 15 Å², with an electrode strained by up to 3%. It has doubts on the k-mesh and spin. ", "r²SCAN+rVV10": 0.63, "PBEsol": 0.55, "LDA": 0.53, "RPBE": 0.57}, {"member": "PbZr₀.₅Ti₀.₅O₃", "note": "Its cell has 32 Å², with an electrode strained by up to 0%. Symmetry holds its faces, which may be at a saddle point. It has doubts on spin and a band edge that may pin a lower method.", "r²SCAN+rVV10": 1.21, "PBEsol": 1.06, "LDA": 1.03, "RPBE": 1.09}]}, {"quantity": "the upward polarisation in the film's middle, as a share of the bulk's at the same strain, after relaxing from the upward state", "methods_and_checks": ["Each is a shorted, periodic stack at 0 K, relaxed in r²SCAN+rVV10 in VASP from one domain, with interfaces that the learned potential PET-MAD proposed. The other methods are single points on that structure. The electrodes are strained onto the film, by amounts and in cells that can differ between members. An alloy is one ordered arrangement. A stack with an electrode of pure Fe, Co or Ni has collinear spin, and any other has no spin, even if it's magnetic. The barriers' changes on switching also miss our mark. Eight are a mean of 0.7 eV (130%) from measured ones, which is worse than guessing no change. SrRuO₃'s screening length on BaTiO₃ is 2.1 and 3.4 times two measured ones. An electrode twice as thick moved two stacks' changes by 0.05 eV (14 and 10%). Faces of nearly the same energy can have very different barriers, and the search can miss a lower one. Between HfO₂, Hf₀.₅Zr₀.₅O₂ and ZrO₂ on one electrode, beyond the usual shift between those films, 30% of the barriers differed by over 0.25 eV (14% of their mean), and the worst by 2.5 eV, which can reverse the change on switching. So such a difference may come from the face that was found, and not from the film or electrode."], "members": [{"member": "BaTiO₃", "note": "Its cell has 16 Å², with an electrode strained by up to 0%. It has doubts on the k-mesh and spin. "}, {"member": "KNbO₃", "note": "Its cell has 16 Å², with an electrode strained by up to 0%. It has doubts on the k-mesh and spin. "}, {"member": "PbTiO₃", "note": "Its cell has 15 Å², with an electrode strained by up to 3%. It has doubts on the k-mesh and spin. ", "r²SCAN+rVV10": 0.9}, {"member": "PbZr₀.₅Ti₀.₅O₃", "note": "Its cell has 32 Å², with an electrode strained by up to 0%. Symmetry holds its faces, which may be at a saddle point. It has doubts on spin and a band edge that may pin a lower method.", "r²SCAN+rVV10": 0.95}]}, {"quantity": "the top electrode's electron barrier with the polarisation pointing away from it, less that with it pointing towards it, in eV", "methods_and_checks": ["Each is a shorted, periodic stack at 0 K, relaxed in r²SCAN+rVV10 in VASP from one domain, with interfaces that the learned potential PET-MAD proposed. The other methods are single points on that structure. The electrodes are strained onto the film, by amounts and in cells that can differ between members. An alloy is one ordered arrangement. A stack with an electrode of pure Fe, Co or Ni has collinear spin, and any other has no spin, even if it's magnetic. A barrier is the distance from the Fermi level to the film's band edge, extrapolated to its outermost cations along the straight line of the electrostatic potential at its middle's atoms, whose slope is the field. In a polar (001) fluorite that line is fitted with a tail from each face, which falls to 31% a plane, so its field is the one that the middle would have without the faces' distortions. A cubic electrode on a perovskite starts from one registry in both polarities, and otherwise each polarity has its own lowest interfaces. A change in their bonding can outweigh the imperfect screening, and reverse the sign. The barriers' changes on switching also miss our mark. Eight are a mean of 0.7 eV (130%) from measured ones, which is worse than guessing no change. SrRuO₃'s screening length on BaTiO₃ is 2.1 and 3.4 times two measured ones. An electrode twice as thick moved two stacks' changes by 0.05 eV (14 and 10%). Faces of nearly the same energy can have very different barriers, and the search can miss a lower one. Between HfO₂, Hf₀.₅Zr₀.₅O₂ and ZrO₂ on one electrode, beyond the usual shift between those films, 30% of the barriers differed by over 0.25 eV (14% of their mean), and the worst by 2.5 eV, which can reverse the change on switching. So such a difference may come from the face that was found, and not from the film or electrode."]}, {"quantity": "the top electrode's effective screening length, in Å", "methods_and_checks": ["Each is a shorted, periodic stack at 0 K, relaxed in r²SCAN+rVV10 in VASP from one domain, with interfaces that the learned potential PET-MAD proposed. The other methods are single points on that structure. The electrodes are strained onto the film, by amounts and in cells that can differ between members. An alloy is one ordered arrangement. A stack with an electrode of pure Fe, Co or Ni has collinear spin, and any other has no spin, even if it's magnetic. A barrier is the distance from the Fermi level to the film's band edge, extrapolated to its outermost cations along the straight line of the electrostatic potential at its middle's atoms, whose slope is the field. In a polar (001) fluorite that line is fitted with a tail from each face, which falls to 31% a plane, so its field is the one that the middle would have without the faces' distortions. The effective screening length is ε₀ times the barrier's change on switching, over the displacement field's. A cubic electrode on a perovskite starts from one registry in both polarities, and otherwise each polarity has its own lowest interfaces. A change in their bonding can outweigh the imperfect screening, and reverse the sign. The barriers' changes on switching also miss our mark. Eight are a mean of 0.7 eV (130%) from measured ones, which is worse than guessing no change. SrRuO₃'s screening length on BaTiO₃ is 2.1 and 3.4 times two measured ones. An electrode twice as thick moved two stacks' changes by 0.05 eV (14 and 10%). Faces of nearly the same energy can have very different barriers, and the search can miss a lower one. Between HfO₂, Hf₀.₅Zr₀.₅O₂ and ZrO₂ on one electrode, beyond the usual shift between those films, 30% of the barriers differed by over 0.25 eV (14% of their mean), and the worst by 2.5 eV, which can reverse the change on switching. So such a difference may come from the face that was found, and not from the film or electrode."]}, {"quantity": "the field along the polarisation, in MV/cm", "methods_and_checks": ["Each is a shorted, periodic stack at 0 K, relaxed in r²SCAN+rVV10 in VASP from one domain, with interfaces that the learned potential PET-MAD proposed. The other methods are single points on that structure. The electrodes are strained onto the film, by amounts and in cells that can differ between members. An alloy is one ordered arrangement. A stack with an electrode of pure Fe, Co or Ni has collinear spin, and any other has no spin, even if it's magnetic. A barrier is the distance from the Fermi level to the film's band edge, extrapolated to its outermost cations along the straight line of the electrostatic potential at its middle's atoms, whose slope is the field. In a polar (001) fluorite that line is fitted with a tail from each face, which falls to 31% a plane, so its field is the one that the middle would have without the faces' distortions. A cubic electrode on a perovskite starts from one registry in both polarities, and otherwise each polarity has its own lowest interfaces. A change in their bonding can outweigh the imperfect screening, and reverse the sign. The barriers' changes on switching also miss our mark. Eight are a mean of 0.7 eV (130%) from measured ones, which is worse than guessing no change. SrRuO₃'s screening length on BaTiO₃ is 2.1 and 3.4 times two measured ones. An electrode twice as thick moved two stacks' changes by 0.05 eV (14 and 10%). Faces of nearly the same energy can have very different barriers, and the search can miss a lower one. Between HfO₂, Hf₀.₅Zr₀.₅O₂ and ZrO₂ on one electrode, beyond the usual shift between those films, 30% of the barriers differed by over 0.25 eV (14% of their mean), and the worst by 2.5 eV, which can reverse the change on switching. So such a difference may come from the face that was found, and not from the film or electrode."]}]}